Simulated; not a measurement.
{"material": "Pm-3m YPd₃(100) on Fm-3m LaSe(100)", "family": "joints between two conductors", "design": {"substrate": "LaSe", "film": "YPd3", "fit": 1}, "method": "One abrupt interface between two stoichiometric slabs in vacuum, at 0 K, with the film strained to the substrate. Indices are on the axes of each space group's standard setting. Each crystal was relaxed beforehand in r²SCAN+rVV10 in VASP. The learned potential PET-MAD ranked its faces and endings, and with D3 chose the arrangement, and but for magnetic metals and some other magnets set the film's thinning and inner displacements and each slab's far face, which DFT holds as they are. r²SCAN+rVV10 in our DFT code (PAW, 480 eV, dipole correction) relaxed up to 6 Å on each side of the interface, and the same atoms of each slab alone, for up to three pairs of endings. The values are those of the pair with the highest work of separation less the cost of its two cuts, which is the potential's less what the bare slabs gain in DFT.", "check_against_measurements": {"summary": "The works were compared with published values for 30 pairs. The 6 pairs of solid elements, whose values rest on estimated surface energies, were 0.27 J/m² off (root mean square), but the 24 of a metal on a carbide, nitride or boride, mostly measured as liquid drops and then raised by 28% (the median by which the solid metals' calculated surface energies exceed their liquids' measured surface tensions), were 1.3 J/m² too high on average, and their differences hardly beat predicting none (1.15 against 1.26 J/m²). The work functions of 41 faces, nearly all of elements, were 0.31 eV off, and 0.11 eV too low on average. Works between other compounds, and the distance, are unchecked. About a fifth of the library was added after this comparison: most of its magnets, ordered alloys and semimetals, every crystal of over 24 atoms, and those with Pr, Nd or a noble gas.", "properties": {"work of separation": {"bar": "missed, with an error in a change of 1.18 J/m², against a bar of 0.45 and 1.44 for predicting no change", "least_change_taken_as_resolved": "1.45 J/m²"}, "contact potential": {"bar": "missed, with an error in a change of 0.41 eV, against a bar of 0.30 and 0.82 for predicting no change", "least_change_taken_as_resolved": "0.45 eV"}}}, "warnings": ["Nothing tests how far the two crystals would react in time, or whether this interface could be grown. Other faces, endings or oxygen contents can give very different values."], "substrate": {"formula": "LaSe", "space_group": "Fm-3m", "lattice_lengths_A": [6.083, 6.083, 6.083], "face": "(100)", "cells_in_the_ending": 1, "outer_planes_before_relaxing": "LaSe, LaSe at 3.0 Å", "on_the_relaxed_bare_face": "each element's outermost atom lies at a depth of 0.0 Å for Se and 0.3 Å for La", "bare_work_function_eV": 2.29}, "film": {"formula": "YPd3", "space_group": "Pm-3m", "lattice_lengths_A": [4.083, 4.083, 4.083], "face": "(100)", "cells_in_the_ending": 1, "outer_planes_before_relaxing": "Pd₂, YPd at 2.0 Å", "on_the_relaxed_bare_face": "each element's outermost atom lies at a depth of 0.0 Å for Pd and 2.0 Å for Y", "note": "The lattice lengths are the unstrained crystal's, and the bare levels the strained film's.", "bare_work_function_eV": 4.78}, "fit": "9 cells of YPd₃(100) on 8 of LaSe(100), with [001] along [001], in 148.0 Å² and 172 atoms; the film is strained by −0.7% and −0.7% in the plane and +0.7% along its normal", "values": {"work_of_separation_J_per_m2": 2.44, "shortest_distance_across_A": 2.49, "contact_potential_eV": 2.5}, "standard_errors": {}, "definitions": {"work_of_separation_J_per_m2": "The energy to part the interface into two relaxed slabs, with the film still strained.", "shortest_distance_across_A": "The shortest distance between an atom of the substrate and one of the film.", "contact_potential_eV": "The film's work function less the substrate's, on the bare faces that join."}, "search": ["the learned potential PET-MAD, with D3's dispersion, relaxed 32 placings of 2 pairs of endings, and has a work of separation of 2.50 J/m² for this one", "LaSe ends, before relaxing and in one cell of its face, in LaSe, LaSe at 3.0 Å", "YPd₃ ends, before relaxing and in one cell of its face, in Pd₂, YPd at 2.0 Å"], "other_endings": ["in the same DFT with YPd₃ ending in YPd, Pd₂ at 2.0 Å, which ranks 1.19 J/m² behind: contact potential +1.42 eV and work of separation 1.26 J/m², with a bare work function of 3.71 eV for YPd₃ and Pd–Se nearest across (its joined cell's furthest atom, of Y, moved 0.30 Å)"], "bonding": "shortest distance across 2.49 Å (Pd–La, the film's atom first); contacts within 1.17 times their covalent radii and 0.7 Å of both atoms' shortest: Pd–La 12.2 per nm² at 2.49–2.98 Å, Pd–Se 5.4 per nm² at 2.72–2.80 Å", "structure": {"cell_A": [[8.603, 8.603, 0.0], [-8.603, 8.603, 0.0], [0.0, 0.0, 35.84]], "symbols": "La Se La Se La Se La Se La Se La Se La Se La Se La Se La Se La Se La Se La Se La Se La Se La Se La Se La Se La Se La Se La Se La Se La Se La Se La Se La Se La Se La Se La Se La Se La Se La Se Y Pd Pd Pd Y Pd Pd Pd Y Pd Pd Pd Y Pd Pd Pd Y Pd Pd Pd Y Pd Pd Pd Y Pd Pd Pd Y Pd Pd Pd Y Pd Pd Pd Y Pd Pd Pd Y Pd Pd Pd Y Pd Pd Pd Y Pd Pd Pd Y Pd Pd Pd Y Pd Pd Pd Y Pd Pd Pd Y Pd Pd Pd Y Pd Pd Pd Y Pd Pd Pd Y Pd Pd Pd Y Pd Pd Pd Y Pd Pd Pd Y Pd Pd Pd Y Pd Pd Pd Y Pd Pd Pd Y Pd Pd Pd Y Pd Pd Pd", "substrate_atoms": 64, "positions_from_the_learned_potential_A": [[-2.15, 6.46, 7.11], [-4.3, 4.31, 6.82], [-4.3, 4.3, 9.97], [-2.15, 6.46, 10.01], [-2.15, 6.45, 12.98], [4.3, 12.9, 13.12], [4.3, 12.9, 16.47], [-2.16, 6.44, 15.94], [-2.15, 10.76, 7.11], [-4.3, 8.61, 6.82], [-4.3, 8.61, 9.97], [-2.15, 10.76, 10.01], [-2.15, 10.75, 12.98], [-4.3, 8.6, 13.1], [-4.29, 8.59, 16.41], [-2.16, 10.76, 15.94], [2.15, 2.16, 7.11], [-0.0, 0.01, 6.82], [-0.0, 0.0, 9.97], [2.15, 2.15, 10.01], [-6.44, 10.75, 12.99], [-8.6, 8.61, 13.12], [-8.59, 8.6, 16.48], [-6.44, 10.75, 15.95], [2.15, 6.46, 7.11], [-0.0, 4.31, 6.82], [-0.0, 4.3, 9.97], [2.15, 6.46, 10.01], [2.16, 6.46, 13.0], [0.0, 4.3, 13.11], [-0.0, 4.29, 16.36], [2.14, 6.45, 15.97], [2.15, 10.76, 7.11], [-0.0, 8.61, 6.82], [-0.0, 8.61, 9.97], [2.15, 10.76, 10.01], [2.15, 10.75, 13.0], [-0.0, 8.6, 13.12], [-0.04, 8.6, 16.48], [2.13, 10.75, 15.97], [-6.45, 6.46, 7.11], [-0.0, 12.91, 6.82], [-0.0, 12.91, 9.97], [-6.45, 6.46, 10.01], [-6.45, 6.46, 12.99], [0.0, 12.91, 13.11], [-0.01, 12.9, 16.36], [-6.44, 6.45, 15.95], [6.45, 6.46, 7.11], [4.3, 4.31, 6.82], [4.3, 4.3, 9.97], [6.45, 6.46, 10.01], [6.45, 6.46, 12.99], [4.3, 4.31, 13.12], [-4.3, 12.91, 16.47], [-2.14, 15.05, 15.96], [-2.15, 2.16, 7.11], [4.3, 8.61, 6.82], [4.3, 8.61, 9.97], [-2.15, 2.15, 10.01], [6.45, 10.75, 13.0], [4.3, 8.6, 13.12], [4.3, 8.6, 16.49], [-2.14, 2.14, 15.96], [4.35, 8.59, 29.02], [7.21, 8.58, 28.77], [5.78, 10.02, 26.9], [5.78, 7.15, 26.9], [4.34, 8.58, 24.82], [7.21, 8.58, 24.83], [5.76, 9.99, 22.79], [5.76, 7.17, 22.79], [4.35, 8.58, 20.6], [7.19, 8.58, 20.69], [5.83, 10.07, 18.53], [5.82, 7.1, 18.52], [-1.39, 2.85, 29.02], [1.48, 2.85, 28.77], [0.04, 4.28, 26.9], [0.04, 1.41, 26.9], [-1.39, 2.84, 24.82], [1.48, 2.85, 24.83], [0.04, 4.28, 22.8], [0.05, 1.39, 22.78], [-1.45, 2.8, 20.85], [1.49, 2.83, 20.79], [0.04, 4.29, 18.92], [0.01, 1.51, 18.74], [1.48, 5.72, 29.02], [4.34, 5.72, 28.77], [2.91, 7.15, 26.9], [2.91, 4.28, 26.9], [1.48, 5.71, 24.82], [4.34, 5.71, 24.83], [2.93, 7.17, 22.79], [2.93, 4.27, 22.79], [1.52, 5.76, 20.86], [4.34, 5.74, 20.7], [2.86, 7.1, 18.54], [2.81, 4.31, 18.75], [-1.39, 14.32, 29.02], [1.48, 14.32, 28.77], [0.04, 15.75, 26.9], [0.04, 12.88, 26.9], [-1.39, 14.32, 24.82], [1.48, 14.32, 24.83], [0.05, 15.77, 22.79], [0.04, 12.89, 22.8], [-1.44, 14.36, 20.85], [1.49, 14.34, 20.78], [0.01, 15.66, 18.74], [0.05, 12.88, 18.91], [-7.12, 8.59, 29.02], [-4.26, 8.58, 28.77], [-5.69, 10.02, 26.9], [-5.69, 7.15, 26.9], [-7.13, 8.58, 24.82], [-4.26, 8.58, 24.83], [-5.67, 10.0, 22.75], [-5.67, 7.17, 22.76], [-7.09, 8.58, 20.68], [-4.26, 8.59, 20.46], [-5.77, 10.1, 18.47], [-5.77, 7.07, 18.47], [-4.26, 11.45, 29.02], [-1.39, 11.45, 28.77], [-2.83, 12.88, 26.9], [-2.82, 10.02, 26.9], [-4.26, 11.45, 24.82], [-1.39, 11.45, 24.83], [-2.85, 12.87, 22.78], [-2.85, 10.0, 22.75], [-4.26, 11.41, 20.68], [-1.41, 11.43, 20.78], [-2.73, 12.91, 18.73], [-2.74, 10.09, 18.47], [1.48, 11.45, 29.02], [4.34, 11.45, 28.77], [2.91, 12.88, 26.9], [2.91, 10.02, 26.9], [1.48, 11.45, 24.82], [4.34, 11.45, 24.83], [2.93, 12.9, 22.79], [2.94, 9.99, 22.79], [1.52, 11.4, 20.86], [4.34, 11.43, 20.71], [2.83, 12.86, 18.75], [2.87, 10.08, 18.54], [-4.26, 5.72, 29.02], [-1.39, 5.72, 28.77], [-2.83, 7.15, 26.9], [-2.82, 4.28, 26.9], [-4.26, 5.71, 24.82], [-1.39, 5.71, 24.83], [-2.85, 7.17, 22.76], [-2.85, 4.29, 22.79], [-4.26, 5.76, 20.68], [-1.41, 5.74, 20.78], [-2.75, 7.08, 18.47], [-2.74, 4.26, 18.74], [-1.39, 8.59, 29.02], [1.48, 8.58, 28.77], [0.04, 10.02, 26.9], [0.04, 7.15, 26.9], [-1.39, 8.58, 24.82], [1.48, 8.58, 24.83], [0.03, 9.99, 22.79], [0.03, 7.17, 22.79], [-1.43, 8.59, 20.68], [1.5, 8.58, 20.71], [0.08, 10.1, 18.74], [0.07, 7.07, 18.74]], "relaxed_positions_A": [[-2.15, 6.46, 7.11], [-4.3, 4.31, 6.82], [-4.3, 4.3, 9.97], [-2.15, 6.46, 10.01], [-2.15, 6.45, 12.97], [4.3, 12.9, 13.14], [4.3, 12.92, 16.5], [-2.16, 6.45, 15.92], [-2.15, 10.76, 7.11], [-4.3, 8.61, 6.82], [-4.3, 8.61, 9.97], [-2.15, 10.76, 10.01], [-2.15, 10.75, 12.97], [-4.3, 8.6, 13.13], [-4.29, 8.6, 16.51], [-2.16, 10.75, 15.92], [2.15, 2.16, 7.11], [-0.0, 0.01, 6.82], [-0.0, 0.0, 9.97], [2.15, 2.15, 10.01], [-6.45, 10.75, 12.98], [-8.6, 8.6, 13.14], [-8.59, 8.6, 16.5], [-6.44, 10.74, 15.92], [2.15, 6.46, 7.11], [-0.0, 4.31, 6.82], [-0.0, 4.3, 9.97], [2.15, 6.46, 10.01], [2.15, 6.46, 13.0], [0.0, 4.3, 13.13], [0.0, 4.3, 16.39], [2.15, 6.45, 15.97], [2.15, 10.76, 7.11], [-0.0, 8.61, 6.82], [-0.0, 8.61, 9.97], [2.15, 10.76, 10.01], [2.15, 10.75, 13.0], [0.0, 8.6, 13.14], [-0.03, 8.6, 16.51], [2.15, 10.75, 15.97], [-6.45, 6.46, 7.11], [-0.0, 12.91, 6.82], [-0.0, 12.91, 9.97], [-6.45, 6.46, 10.01], [-6.45, 6.46, 12.97], [0.0, 12.9, 13.13], [-0.0, 12.9, 16.39], [-6.44, 6.46, 15.92], [6.45, 6.46, 7.11], [4.3, 4.31, 6.82], [4.3, 4.3, 9.97], [6.45, 6.46, 10.01], [6.45, 6.46, 13.0], [4.3, 4.3, 13.14], [-4.3, 12.89, 16.5], [-2.15, 15.05, 15.97], [-2.15, 2.16, 7.11], [4.3, 8.61, 6.82], [4.3, 8.61, 9.97], [-2.15, 2.15, 10.01], [6.45, 10.75, 13.0], [4.3, 8.6, 13.15], [4.3, 8.6, 16.6], [-2.15, 2.15, 15.97], [4.35, 8.59, 29.04], [7.21, 8.59, 28.78], [5.78, 10.02, 26.92], [5.78, 7.15, 26.92], [4.34, 8.58, 24.84], [7.21, 8.59, 24.85], [5.76, 10.0, 22.81], [5.76, 7.17, 22.8], [4.35, 8.58, 20.63], [7.19, 8.58, 20.71], [5.82, 10.07, 18.58], [5.82, 7.1, 18.58], [-1.39, 2.85, 29.04], [1.48, 2.85, 28.78], [0.04, 4.28, 26.92], [0.04, 1.42, 26.92], [-1.39, 2.85, 24.84], [1.48, 2.85, 24.85], [0.04, 4.28, 22.81], [0.06, 1.4, 22.8], [-1.43, 2.81, 20.87], [1.49, 2.84, 20.77], [0.04, 4.29, 18.89], [-0.01, 1.46, 18.78], [1.48, 5.72, 29.04], [4.34, 5.72, 28.78], [2.91, 7.15, 26.92], [2.91, 4.28, 26.92], [1.48, 5.72, 24.84], [4.34, 5.72, 24.85], [2.93, 7.17, 22.81], [2.93, 4.27, 22.8], [1.52, 5.76, 20.88], [4.34, 5.73, 20.72], [2.86, 7.1, 18.59], [2.87, 4.33, 18.79], [-1.39, 14.32, 29.04], [1.48, 14.32, 28.78], [0.04, 15.75, 26.92], [0.04, 12.89, 26.92], [-1.39, 14.32, 24.84], [1.48, 14.32, 24.85], [0.06, 15.77, 22.8], [0.04, 12.89, 22.81], [-1.43, 14.36, 20.87], [1.49, 14.33, 20.77], [-0.01, 15.71, 18.78], [0.05, 12.88, 18.89], [-7.12, 8.59, 29.04], [-4.26, 8.59, 28.78], [-5.69, 10.02, 26.92], [-5.69, 7.15, 26.92], [-7.13, 8.58, 24.84], [-4.26, 8.59, 24.85], [-5.68, 10.0, 22.77], [-5.68, 7.17, 22.77], [-7.08, 8.58, 20.71], [-4.26, 8.59, 20.47], [-5.81, 10.13, 18.51], [-5.8, 7.04, 18.51], [-4.26, 11.46, 29.04], [-1.39, 11.45, 28.78], [-2.83, 12.89, 26.92], [-2.83, 10.02, 26.92], [-4.26, 11.45, 24.84], [-1.39, 11.45, 24.85], [-2.84, 12.87, 22.8], [-2.84, 10.0, 22.77], [-4.26, 11.41, 20.71], [-1.4, 11.44, 20.76], [-2.78, 12.93, 18.77], [-2.72, 10.12, 18.51], [1.48, 11.46, 29.04], [4.34, 11.45, 28.78], [2.91, 12.89, 26.92], [2.91, 10.02, 26.92], [1.48, 11.45, 24.84], [4.34, 11.45, 24.85], [2.93, 12.9, 22.8], [2.93, 10.0, 22.81], [1.52, 11.41, 20.88], [4.34, 11.44, 20.72], [2.87, 12.83, 18.79], [2.86, 10.07, 18.6], [-4.26, 5.72, 29.04], [-1.39, 5.72, 28.78], [-2.83, 7.15, 26.92], [-2.83, 4.28, 26.92], [-4.26, 5.72, 24.84], [-1.39, 5.72, 24.85], [-2.84, 7.17, 22.77], [-2.84, 4.3, 22.8], [-4.26, 5.76, 20.71], [-1.4, 5.73, 20.76], [-2.72, 7.05, 18.51], [-2.79, 4.24, 18.77], [-1.39, 8.59, 29.04], [1.48, 8.59, 28.78], [0.04, 10.02, 26.92], [0.04, 7.15, 26.92], [-1.39, 8.58, 24.84], [1.48, 8.59, 24.85], [0.02, 10.0, 22.8], [0.02, 7.17, 22.8], [-1.44, 8.58, 20.71], [1.49, 8.58, 20.73], [0.1, 10.06, 18.78], [0.09, 7.11, 18.78]], "largest_force_eV_per_A": 0.039}, "run_times": ["structure search with the learned potential PET-MAD and D3 (172 atoms): 315 s on 16 vCPUs (AMD EPYC).", "r²SCAN+rVV10 relaxation of a slab in our DFT code, 5 runs (64 to 172 atoms): 39 to 1,006 s each on 16 vCPUs (AMD EPYC, Intel Xeon).", "r²SCAN+rVV10 single point of a slab in our DFT code, 2 runs (172 atoms): 385 to 395 s each on 60 vCPUs (AMD EPYC, Intel Xeon).", "r²SCAN+rVV10 single point of a slab in our DFT code, 3 runs (64 to 108 atoms): 58 to 343 s each on 16 vCPUs (AMD EPYC, Intel Xeon)."]}